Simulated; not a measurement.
{"formula": "In2Te3", "space_group": "R-3m", "property": "pair of antisites", "of": {"defect": "In and Te on each other's sites", "charge": 0}, "method": {"name": "r²SCAN+rVV10 supercell, relaxed in a fixed cell", "program": "dft", "known_error": "It wasn't checked against measurement; in seven tests a larger cell changed it by up to 0.34 eV, and may change it by more where the two atoms aren't neighbours or leave their sites."}, "notes": ["An element's sites are numbered in the order in which the structure lists them.", "The values leave out spin–orbit coupling.", "The remaining notes are on the crystal's structure and ground state.", "A real form can lie above another if it is made at high pressure or temperature. DFT can also misrank two forms, as r²SCAN puts rutile above anatase, and hcp Co above bcc."], "caution": "The crystal's structure or ground state is in some doubt; see the notes after the results.", "values": {"energy_to_exchange_two_nearby_atoms_eV": null}, "structure": {"cell": {"a": 4.265, "c": 29.464}, "sites": [["In", "6c", 0, 0, 0.3998], ["Te", "3a", 0, 0, 0], ["Te", "6c", 0, 0, 0.2163]], "relaxed_in": "r²SCAN+rVV10", "starting_structure": "a calculated one from the Materials Project"}, "ground_state": {"method": "r²SCAN+rVV10", "program": "dft", "energy_above_hull_meV_per_atom": 50, "magnetic_order": "none"}, "notes_on_the_results": {"notes": ["Its energy isn't settled. The crystal itself has a lower form, into which the defect lets it relax. With both atoms back on their own sites, the supercell of 50 atoms relaxes to 4 meV per atom under the crystal, or 0.21 eV in all. There Te has moved furthest, by 0.36 Å, and to within 0.1 Å the space group is C2. In a metal, so small a gain may come from the sampling of k-points. In a supercell of 50 atoms that repeats every 11.3 Å, the calculation gave 1.10 eV for the exchange of In–Te2 (2.88 Å). The swap is set against the supercell relaxed without it, which lies 0.21 eV under the undistorted crystal. A lone swap's energy in this crystal may be very different, so nothing here counts as a value. A learned potential (PET-OMat) gave DFT its first guess.", "The remaining notes are on the crystal's structure and ground state.", "The crystal lies 50 meV per atom above another structure of this formula, one from our own calculations in space group Cc."]}, "run_times": {"this_property": ["The learned potential PET-OMat, relaxations of a supercell with an antisite pair (50 atoms, 2 defect positions): 32 s on 16 vCPUs (Intel Xeon).", "r²SCAN+rVV10 relaxation in a fixed cell, 3 runs (50 atoms, 12 k-points): from 1.9 min (8 steps) to 2.3 min (9 steps) on 16 vCPUs (AMD EPYC), summing to 6.3 min.", "r²SCAN+rVV10 single point, 3 runs: from 26 s (5 atoms, 1,000 k-points) to 6.4 min (50 atoms, 100 k-points) on 16 vCPUs (AMD EPYC), summing to 10 min.", "r²SCAN+rVV10 single point (5 atoms, 120 k-points): 11 s on 4 vCPUs (AMD EPYC).", "Together these used 4.6 vCPU-hours.", "Its runs, timed or not, include those on the perfect crystal."]}}